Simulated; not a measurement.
{"formula": "Bi2Ge3O9", "space_group": "P6_3/m", "property": "relaxed structure and ground state", "method": {"name": "PBE", "program": "dft", "in_general": "The crystal is relaxed with density functional theory in a plane-wave PAW code, using PBE, a GGA functional, with spin. DFT starts from a learned potential's guess (PET-MAD or PET-OMat) where that lies near the starting structure, and from the starting structure too where the guess goes far. A few collinear magnetic orders are tried wherever a moment survives, and the relaxation keeps the starting symmetry unless such an order lowers it. All this is at 0 K, for perfectly ordered crystals, without zero-point energy, spin–orbit coupling, a Hubbard U or long-range dispersion forces.", "caveats": ["Spin–orbit coupling, which is left out, may narrow this gap. In our tests on 266 insulators with bismuth, pooled over methods from PBE and r²SCAN to hybrids and G₀W₀, it took 0.45 eV off the gap in the median, and up to 1.7."]}, "values": {"volume_Å3_per_atom": 15.89, "density_g_per_cm3": 5.82, "formation_energy_eV_per_atom": -1.499, "band_gap_eV": 3.04, "least_direct_gap_eV": 3.04, "magnetic_order": "none"}, "structure": {"cell": {"a": 7.098, "c": 10.199}, "sites": [["Bi", "4f", "1/3", "2/3", 0.0176], ["Ge", "6h", 0.2887, 0.0693, 0.25], ["O", "6h", 0.0625, 0.7963, 0.25], ["O", "12i", 0.0732, 0.6477, 0.6053]], "relaxed_in": "PBE", "starting_structure": "a measured one from the Crystallography Open Database", "before_relaxation": {"space_group": "P6_3/m", "cell": {"a": 7.006, "c": 9.786}, "sites": [["Bi", "4f", "1/3", "2/3", 0.0264], ["Ge", "6h", 0.2917, 0.0778, 0.25], ["O", "6h", 0.07, 0.803, 0.25], ["O", "12i", 0.082, 0.651, 0.605]]}}, "measured": ["Measured at an unlisted temperature: a = 7.006 Å and c = 9.786 Å (Zeitschrift für Kristallographie, 1979; COD 9008278). The relaxed volume is 7.0% larger. In the measured cell, the relaxed fractional coordinates put every atom within 0.09 Å of its measured place."], "notes_on_the_results": {"notes": ["Relaxed Bi₂Ge₃O₉: space group P6_3/m, 28 atoms in the primitive cell, 15.89 Å³ per atom, 5.82 g/cm³", "Neighbours: Bi has 6 O (3 at 2.18 and 3 at 2.77 Å) [BiO₃ trigonal pyramid]. Ge has 4 O (2 at 1.76, 1 at 1.78 and 1 at 1.79 Å) [GeO₄ tetrahedron, angles 102 to 114°]. O1 has 2 Ge at 1.78 and 1.79 Å (128° apart). O2 has 1 Ge at 1.76 Å and 2 Bi at 2.18 and 2.77 Å. The shortest Ge–Ge distance is 3.21 Å and Bi–Ge 3.62 Å.", "The strongest bonds, judged by their lengths, form layers, and the shortest contact between those is Bi–O at 2.77 Å. The longer bonds between the layers would make it count as three-dimensional if all were about 0.1 Å shorter, so calling it layered says little about how firmly the layers hold.", "Formation energy: −1.499 eV per atom, from rhombohedral Bi (space group R-3m), Ge (space group Fd-3m) and O₂ molecules.", "Magnetism: no moments survive from a start with parallel spins.", "Band gap (PBE): 3.04 eV, direct, at Γ. Spin–orbit coupling, which is left out, may narrow this gap. In our tests on 266 insulators with bismuth, pooled over methods from PBE and r²SCAN to hybrids and G₀W₀, it took 0.45 eV off the gap in the median, and up to 1.7."]}, "run_times": {"this_calculation": ["PBE single point (28 atoms, 48 k-points, spin-polarised): 13 s on 4 vCPUs (AMD EPYC).", "PBE relaxation, 2 runs (28 atoms): 8 s (48 k-points, 9 steps) and 9 s (108 k-points, 2 steps) on 16 vCPUs (AMD EPYC).", "PBE single point with band energies (28 atoms, 48 k-points, bands at 24 k-points): 7 s on 16 vCPUs (AMD EPYC).", "PBE single point with band energies (28 atoms, 48 k-points, bands at 3 k-points): 10 s on 4 vCPUs (AMD EPYC).", "Together these used 7.9 vCPU-minutes."]}}